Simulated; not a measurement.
{"formula": "Y2AgZn7", "space_group": "P-4m2", "property": "optical response and colour of a metal", "method": {"name": "r²SCAN", "program": "dft", "known_error": "In our tests on 21 metals, its reflectance near 633 nm missed the measured one by 4 percentage points in the median, but by 19 to 28 in copper, TiN and AuAl₂, and in an earlier test by 38 in VN."}, "notes": ["The spectrum is that of independent particles, without local fields or spin–orbit coupling. The free electrons' damping isn't calculated, but taken as 0.1 eV. The transitions between bands are smeared by 0.1 eV, and their lifetimes, which would smooth peaks and dips, are left out.", "A reflectance is a flat surface's at normal incidence, and the colour is that of its mirror reflection in daylight. They and ε are means over polarisations. The film is free-standing and has that mean ε, and the sunlight is AM1.5G. The sphere is far smaller than the wavelength, and a value for a range is a mean over photon energy. The dip is the lowest clear local minimum from 390 to 750 nm, and its place is only rough.", "The lowest plasmon is taken as the first energy at which ε₁ rises through zero with an ε₂ under 2, or under 5 if that zero is sharp. The strongest peak of energy loss can lie far higher. Over 8 eV ε₁ often grazes zero, so the plasmon can be many eV wide, and another zero could have counted. Its energy hasn't been tested against measurement."], "structure": {"cell": {"a": 4.115, "c": 10.683}, "sites": [["Y", "2g", 0, 0.5, 0.2593], ["Ag", "1a", 0, 0, 0], ["Zn", "1b", 0.5, 0.5, 0], ["Zn", "1c", 0.5, 0.5, 0.5], ["Zn", "1d", 0, 0, 0.5], ["Zn", "2g", 0, 0.5, 0.6308], ["Zn", "2g", 0, 0.5, 0.8558]], "relaxed_in": "r²SCAN", "starting_structure": "a calculated one from the Alexandria database"}, "values": {"unscreened_plasma_energy_of_free_electrons_eV": 6.0, "least_unscreened_plasma_energy_over_polarisations_eV": 5.61, "polarisation_of_plasmon_and_onset": "none, as they are those of the mean ε", "lowest_plasmon_eV": 12.59, "interband_onset_eV": null, "reflectance_percent": {"450 nm": 42, "550 nm": 59, "633 nm": 72, "650 nm": 73}, "permittivity_at_633_nm": {"ε1": -11, "ε2": 8.3}, "dip_in_reflectance": {"wavelength_nm": 390, "reflectance_percent": 38}, "interband_ε2": {"0.5 eV": 79, "0.75 eV": 48, "1 eV": 30, "1.25 eV": 19, "1.5 eV": 11, "2 eV": 7.6, "3 eV": 8.1, "5 eV": 7.3}, "plasmonic_quality_−ε1/ε2_at_633_nm": 1.3, "colour_CIELAB": {"L*": 82, "a*": 6, "b*": 18, "C*": 19}, "sunlight_absorbed_by_an_opaque_piece_percent": 29, "daylight_through_a_10_nm_film_percent": 46, "width_of_hyperbolic_range_eV": 0.0, "absorption_of_a_small_sphere_in_water_um2_per_um3": {"400 to 700 nm": 29, "700 to 1350 nm": 3.1}, "mean_interband_ε2_from_800_to_2500_nm": 34}, "ground_state": {"method": "r²SCAN", "program": "dft", "energy_above_hull_meV_per_atom": 34, "magnetic_order": "none"}, "notes_on_the_results": {"notes": ["The free electrons' plasma energy is 6.00 eV (6.2 across c and 5.6 along c). The mean ε₁ first rises through zero at 3.05 eV, but with an ε₂ of 8.3 that is too damped to count as a plasmon. The lowest zero that is sharp, or has little loss, is the plasmon at 12.59 eV.", "Up to 8 eV, the mean ε₂ of the transitions between bands has a local peak of 11 at 3.8 eV. It is already over 1 at 0.3 eV, the lowest energy that is looked at, so no onset is given. A clear window, in which it stays under 1 just above the plasmon, is looked for only where the plasmon lies under 5 eV.", "The absorption of a small sphere of it in water has no strong, clear peak between 0.5 and 5 eV, but rises to 73 μm² per μm³ by 5 eV. The sphere's plasmon needs ε₁ near −3.5 and a small ε₂.", "From 2.53 eV to 3.08 eV, ε₁ is negative for one polarisation and positive for another, and that is the widest of several such stretches. But to count as hyperbolic it has to be larger in size than ε₂ in both, and no such range is 0.05 eV wide. Within that stretch it comes nearest at 2.72 eV, where ε is −1.9 + 7.3i across c and 0.61 + 8.9i along c."]}, "run_times": {"this_property": ["r²SCAN single point with independent-particle optics (10 atoms, 324 k-points, 162-point k-mesh for the optics, 130 bands, k·p interpolation between the k-points): 2.5 min on 4 vCPUs (AMD EPYC)."]}}